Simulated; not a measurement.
{"formula": "Ca5MgTe6", "space_group": "C2/m", "property": "point defect", "of": {"defect": "I on Te's site", "site": ["Te", "4i", 0.2592, 0, 0.7438]}, "method": {"name": "r²SCAN+rVV10 supercell at one k-point, searched from several starting structures in PBEsol, corrected for its size, and set against HSE06's band edges", "program": "VASP 6.6.1, with our DFT code for the band edges and the permittivity, and pydefect 0.10.1 for the correction"}, "notes": ["Charges from +1 to −1 were calculated, in a supercell of 48 atoms whose images lie 11.8 Å apart. There, at one mean-value k-point, away from Γ, VASP relaxed eleven defect structures with PBEsol, and then, with r²SCAN+rVV10, the best at each charge that the defect held. A relaxation stops, often at its first step in the second functional, once it is predicted to gain under 4 meV more in the first or 8 meV in the second, and that gain is counted. One that runs out of steps may have up to 50 meV left. The size correction (after Kumagai and Oba) uses a static permittivity of 13.2 to 13.5 by axis. Of two sites it is on the one that is lowest at a charge of +1, by 0.06 eV in PBEsol. Its other charges were started only there, and on another site its levels may differ.", "Only the nearest neighbours are listed, so longer bonds may be left out.", "The remaining notes are on the crystal's structure and ground state.", "The gap in r²SCAN+rVV10 is typically 20 to 30% too narrow, by our tests.", "With spin–orbit coupling a gap in r²SCAN+rVV10 is usually too narrow, so it needn't be nearer the real one than the gap without."], "caution": "Some of these results are doubtful; see the notes after them.", "structure": {"cell": {"a": 7.693, "b": 13.328, "c": 7.691, "beta": 109.49}, "sites": [["Ca", "2a", 0, 0, 0], ["Ca", "4g", 0, 0.3307, 0], ["Ca", "4h", 0, 0.166, 0.5], ["Mg", "2d", 0, 0.5, 0.5], ["Te", "4i", 0.2592, 0, 0.7438], ["Te", "8j", 0.2425, 0.3384, 0.7435]], "relaxed_in": "r²SCAN+rVV10", "starting_structure": "a calculated one from the Alexandria database"}, "values": {"host_band_gap_eV": 2.37, "stable_charges": [1, 0], "transition_levels": [{"charges": "+1/0", "above_valence_band_eV": 2.35, "below_conduction_band_eV": 0.03, "kind": "shallow donor"}], "formation_energy_with_fermi_level_at_valence_band_top_eV": {"+1": -1.32, "0": 1.02}, "formation_energy_with_fermi_level_in_mid_gap_eV": -0.14, "growth_for_these_energies": {"favours_the_defect": "most", "chemical_potentials_from_elements_at_0_K_eV": {"I": -1.88, "Te": -2.06}, "in_equilibrium_with": ["the phases into which the crystal would decompose, in its place", "elemental Mg", "solid CaTe from the Materials Project", "solid MgTe from the Materials Project", "solid CaI₂ from the Materials Project"]}}, "ground_state": {"method": "r²SCAN+rVV10", "program": "our DFT code", "energy_above_hull_meV_per_atom": 21, "magnetic_order": "none"}, "repeats": [{"of": "the study of a defect", "report": ["With r²SCAN+rVV10, our DFT code recomputed the charge states that are stable or nearly so, on VASP's structures, with its own PAW files and elemental energies. The conditions of growth, the permittivity and HSE06's shift of the band edges weren't recomputed. Our DFT code's orbitals weren't examined, so VASP's runs decide which states count, and which of them move with a band edge. VASP's values are in brackets. Counting from the valence-band top, it has (+1/0) shallow, about 0.028 eV from the conduction-band bottom by a hydrogen-like model (shallow, about 0.028 eV from the conduction-band bottom by a hydrogen-like model). The defect's formation energy in mid-gap is −0.14 eV (−0.14 eV). A shallow level comes from our DFT code's own mass, but the search for a deeper state wasn't repeated.", "VASP finds no acceptor level, and the states that our DFT code repeated give none. A shallow level is a hydrogen-like estimate from our DFT code's own mass, and the search for a deeper state wasn't repeated."], "run_times": {"this_calculation": ["Our DFT code, r²SCAN+rVV10 single point, 2 runs (48 atoms, 1 k-point): 40 s and 51 s (charged cell) on 4 vCPUs (Intel Xeon).", "pydefect, finite-size charge corrections: 2 s on 4 vCPUs (Intel Xeon).", "Our DFT code, r²SCAN+rVV10 single point with band energies (12 atoms, 4×4×4 k-mesh, bands at 4 k-points): 23 s on 4 vCPUs (Intel Xeon).", "Our DFT code, r²SCAN+rVV10 single point with band energies (12 atoms, 4×4×4 k-mesh, bands at 26 k-points): 16 s on 16 vCPUs (Intel Xeon).", "Together these used 12 vCPU-minutes."]}}], "notes_on_the_results": {"notes": ["Aligned by the mean electrostatic potential, HSE06's valence-band top lies 0.24 eV below r²SCAN+rVV10's, and its conduction-band bottom 0.17 eV above r²SCAN+rVV10's, whose gap is 1.96 eV with the supercell's settings. These values leave out spin–orbit coupling, which narrows the ground state's gap by 0.27 eV. Unless it is said below, a deep level stays put while those edges move, so its depth changes by that edge's shift.", "The level (+1/0) is shallow: no deeper state of its electron was found by a search that began in PBEsol, and a hydrogen-like model with a calculated band mass of 0.37 free-electron masses binds it by roughly 0.028 eV.", "At a charge of +1, it has 5 Ca at 3.25 to 3.30 Å and 1 Mg at 3.49 Å, where Te had 1 Mg at 3.04 Å and 5 Ca at 3.15 to 3.24 Å.", "These energies put the crystal 21 meV per atom above its competing phases of other formulas, which is within the functional's error, so it is taken as level with them, which narrows the chemical potentials' range or fixes them.", "At a charge of −1 the extra electrons spread widely from each of the search's usual starting structures that settled in PBEsol, whose conduction band lies too low. So four distorted starting structures were relaxed again at a k-point where that band lies 0.17 eV higher. None gave a settled structure with those electrons localised in the gap. A DX centre isn't ruled out.", "I₂ is taken as no richer than at 1000 K and 1 bar, and all else is at 0 K. With the Fermi level less than 1.32 eV above the valence-band top its energy is below zero, so it would form until it had pushed the Fermi level back."], "on_the_method": {"known_error": "Twenty donors' levels were 0.15 eV from measured ones on average, but the seven deeper than 0.1 eV were 0.4 off and the worst 1.4; formation energies were 0.5 eV off for Schottky and Frenkel pairs, nearly all in halides, and a like calculation of neutral oxygen vacancies was 0.8 eV off."}}, "run_times": {"this_property": ["Our DFT code, r²SCAN single point, 2 runs (12 atoms): 12 s (3×3×3 k-mesh) and 20 s (5×5×5 k-mesh) on 4 vCPUs (AMD EPYC).", "Our DFT code, r²SCAN single point with band energies (12 atoms, 3×3×3 k-mesh, bands at 73 k-points): 13 s on 16 vCPUs (AMD EPYC).", "Our DFT code, r²SCAN single point with band energies, 2 runs (12 atoms, 3×3×3 k-mesh): 17 s (bands at 23 k-points) and 18 s (bands at 32 k-points) on 4 vCPUs (AMD EPYC).", "Our DFT code, HSE06 single point with band energies, 2 runs (12 atoms, 3×3×3 k-mesh): 82 s (bands at 1 k-point) and 2.7 min (bands at 3 k-points) on 16 vCPUs (AMD EPYC).", "Our DFT code, r²SCAN single point with band energies (12 atoms, 4×4×4 k-mesh, bands at 4 k-points): 11 s on 4 vCPUs (AMD EPYC).", "Our DFT code, r²SCAN DFPT Γ-point phonons, permittivity and Born charges with their ground state (12 atoms, 36 k-points, further k-points of its own for the field's response): 73 s on 16 vCPUs (AMD EPYC).", "pydefect, finite-size charge corrections, 10 runs: 2 to 3 s each on 4 vCPUs (AMD EPYC), summing to 21 s.", "Its runs, timed or not, include those on the perfect crystal, and any on an element, but not those behind its hull of competing phases."]}}